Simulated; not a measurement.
{"formula": "In2Se3", "space_group": "Cc", "property": "large polarons", "method": {"name": "r²SCAN+rVV10, by Fröhlich's model and Feynman's solution of it, from the band masses, the Born charges and the vibrations at Γ, with the response to a field in r²SCAN", "program": "dft", "known_error": "In our tests on six simple semiconductors and halides, the electrons' coupling lay within 20% of the value that follows from measurements in five (listed by Devreese, arXiv:cond-mat/0004497) and was half of it in CuCl (whose measured phonon we took from memory), and holes, edges of d or f bands and compounds of Pb, Bi or Po weren't tested."}, "notes": ["Spin–orbit coupling is left out. Where an edge is made of the levels of In or Se, other than s levels, it can change that carrier's mass severalfold, and the other values change with the mass.", "Masses are in electron masses, at the polar phonons' energy from each band edge, and α is the Fröhlich coupling. The model leaves out short-range forces, which can trap a carrier whatever its α."], "caution": "Some of these results are doubtful; see the notes after them.", "structure": {"cell": {"a": 7.093, "b": 12.275, "c": 7.077, "beta": 109.23}, "sites": [["In", "4a", 0, 0.0847, 0], ["In", "4a", 0.0281, 0.2558, 0.5036], ["Se", "4a", 0.1249, 0.4243, 0.3517], ["Se", "4a", 0.138, 0.2669, 0.8956], ["Se", "4a", 0.1781, 0.0801, 0.3912]], "relaxed_in": "r²SCAN+rVV10", "starting_structure": "a calculated one from the Alexandria database"}, "values": {"electron_frohlich_coupling": 0.554, "electron_polaron_binding_meV": 11, "electron_polaron_mass_m_e": 0.16, "hole_frohlich_coupling": 1.12, "hole_polaron_binding_meV": 23, "hole_polaron_mass_m_e": 0.65, "mean_longitudinal_polar_phonon_meV": 19}, "ground_state": {"method": "r²SCAN+rVV10", "program": "dft", "energy_above_hull_meV_per_atom": 9, "magnetic_order": "none"}, "notes_on_the_results": {"notes": ["ε∞ is 7.01 and ε₀ is 11.3, and 1/ε∞ − 1/ε₀, as a mean over directions, is 0.0534. The longitudinal polar modes that screen most lie between 8 and 30 meV. One mean stands for them only roughly.", "Electrons, at Γ: the conductivity mass is 0.14, and α uses ⟨√m⟩² = 0.14. Summed over the polar modes, α is 0.55, and with a mean phonon of 19 meV the length √(ħ/2mω) is 37.5 Å. The polaron is bound by 10.8 meV, and its mass is 0.16.", "Holes, at Γ: the conductivity mass is 0.46, and α uses ⟨√m⟩² = 0.65. Summed over the polar modes, α is 1.12, and with a mean phonon of 20 meV the length √(ħ/2mω) is 17.1 Å. The polaron is bound by 22.8 meV, and its mass is 0.65. With the band's anisotropy, the coupling adds to the polaron's mass, to first order, as α = 1.88 would in a round band. By direction and band, the masses run from about 0.14 to 2.8 or more, so one mass stands for them only roughly.", "Each band within 0.12 eV of an edge is calculated out to 0.4 Å⁻¹ from it, and interpolated smoothly between the calculated directions. The conductivity mass is from the carriers' mean squared speed in those bands, by Boltzmann's weights. Their kT is set to two fifths of the phonons' energy, so that a parabolic band's current would be carried at that energy.", "For the coupling and the range of masses, a band is taken as a parabola in each direction, which understates α and the polaron's mass where it flattens further out. Where it doesn't reach the phonons' energy, the parabola is fitted where it comes nearest to that, and is rough. In the coupling, a split-off band counts by its Boltzmann factor at 300 K, or is left out if it's over 0.04 eV away and flat in some direction. A polaron's mass is the conductivity mass times the factor that Feynman's whole solution gives for the ellipsoid that best fits its band.", "With so narrow a calculated gap, ε∞ and a light band's mass can be far off, and the polarons' values with them.", "The remaining notes are on the crystal's structure and ground state.", "The crystal lies 9 meV per atom above another structure of this formula, one built by analogy with a form of In₂S₃, in space group I4_1/amd.", "At its size, the gap in r²SCAN+rVV10 is typically 20 to 40% too narrow, by our tests, and can be under half the real one."]}, "run_times": {"this_property": ["r²SCAN+rVV10 finite-difference Γ-point phonons with their ground state (10 atoms, 100 k-points): 3.3 min on 16 vCPUs (Intel Xeon).", "r²SCAN DFPT permittivity and Born charges with their ground state (10 atoms, 100 k-points, further k-points of its own for the field's response): 90 s on 16 vCPUs (AMD EPYC).", "r²SCAN+rVV10 single point with band energies (10 atoms, 36 k-points, bands at 105 k-points): 34 s on 16 vCPUs (Intel Xeon).", "r²SCAN+rVV10 single point with band energies (10 atoms, 36 k-points, bands at 169 k-points): 1.7 min on 4 vCPUs (Intel Xeon).", "Together these used 93 vCPU-minutes."]}}